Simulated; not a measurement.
{"formula": "CsH3", "space_group": "Cmcm", "property": "effective masses", "method": {"name": "r²SCAN without spin–orbit coupling or phonons, as the bare bands' conductivity masses, averaged over each edge's carriers at 300 K", "program": "The DFT code and BoltzTraP2 26.3.1", "known_error": "In our tests against HSE06 with spin–orbit coupling, r²SCAN's mean masses were 8% off for the electrons of 12 semiconductors and 13% off for the holes of nine, which were mostly too light."}, "notes": ["A carrier's mass is the harmonic mean over directions.", "The distance to the next band is the least at one k-point, among the states within 0.1 eV of the edge.", "Coordinates of k are in the reciprocal axes of the conventional cell.", "The remaining notes are on the crystal's structure and ground state.", "The gap in r²SCAN is typically 20 to 30% too narrow, by our tests."], "values": {"electron_mass_mₑ": 0.73, "electron_masses_by_direction_mₑ": {"along c": 0.58, "along b": 0.74, "along a": 0.96}, "electron_density_of_states_mass_mₑ": 1.8, "effective_density_of_conduction_states_at_300_K_per_cm3": 6.1e+19, "conduction_bottom_at": "near k = (0.19, 1, 0.5)", "distance_to_the_next_conduction_band_eV": 0.0, "hole_mass_mₑ": 1.8, "hole_masses_by_direction_mₑ": {"along c": 0.79, "along a": 3.8, "along b": 6.5}, "hole_density_of_states_mass_mₑ": 5.5, "effective_density_of_valence_states_at_300_K_per_cm3": 3.2e+20, "valence_top_at": "near k = (0.03, 0.94, 0.47)", "distance_to_the_next_valence_band_eV": 0.0}, "structure": {"cell": {"a": 5.11, "b": 10.431, "c": 6.196}, "sites": [["Cs", "4c", 0, 0.1525, 0.25], ["H", "4c", 0, 0.8347, 0.25], ["H", "8g", 0.0739, 0.4411, 0.25]], "relaxed_in": "r²SCAN", "starting_structure": "a calculated one from the Alexandria database"}, "ground_state": {"method": "r²SCAN", "program": "dft", "energy_above_hull_meV_per_atom": 19, "magnetic_order": "none"}, "notes_on_the_results": {"notes": ["Two bands meet at the conduction bottom, to within 5 meV."]}, "run_times": {"this_property": ["r²SCAN single point with band energies, 2 runs (8 atoms, 72 k-points): 3 s (bands at 60 k-points) and 3 s (bands at 2 k-points) on 4 vCPUs (AMD EPYC).", "r²SCAN single point with band energies, 5 runs (8 atoms, 72 k-points): from 3 s (bands at 250 k-points) to 9 s (bands at 320 k-points) on 16 vCPUs, summing to 25 s.", "BoltzTraP2, band interpolation and Boltzmann transport (8 atoms, 5 bands, 795 irreducible k-points): 26 s on 4 vCPUs (AMD EPYC).", "Together these used 8.8 vCPU-minutes."]}}